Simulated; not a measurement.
{"formula": "Rb2Na2SeS", "space_group": "P4mm", "property": "refractive index and optical absorption", "method": {"name": "r²SCAN+rVV10 by independent particles, moved to HSE06's gap, without excitons, local fields, phonons or spin–orbit coupling", "program": "dft", "known_error": "In our tests on 54 crystals with direct gaps over 1.2 eV, it missed the refractive index measured below the gap by 3% on average, while Abbe numbers were about a quarter too high, and absorption near the edge was often only half the measured."}, "notes": ["The onsets share the error of HSE06's gap. In our tests on 150 semiconductors to which it gave 1 to 4 eV, HSE06 missed the measured gap by 0.3 eV on average, and was up to about 1 eV too narrow in ionic ones.", "The remaining notes are on the crystal's structure and ground state.", "The gap in r²SCAN+rVV10 is typically 20 to 30% too narrow, by our tests."], "caution": "Some of these results are doubtful; see the notes after them.", "values": {"refractive_index_at_long_wavelengths": 1.89, "electronic_permittivity": 3.59, "refractive_index_at_589_nm": 1.97, "refractive_index_at_589_nm_by_polarisation": {"across c": 1.96, "along c": 1.99}, "birefringence_at_long_wavelengths": 0.026, "birefringence_at_589_nm": 0.03, "abbe_number": 15, "onset_of_direct_absorption_at_1_per_μm_eV": 3.26, "onset_above_band_gap_eV": 0.09, "onset_of_direct_absorption_at_10_per_μm_eV": 4.23, "direct_absorption_at_589_nm_per_μm": 0, "efficiency_of_an_ideal_solar_cell_0.5_μm_thick_by_direct_absorption_percent": 2.4}, "structure": {"cell": {"a": 4.747, "c": 7.662}, "sites": [["Rb", "1a", 0, 0, 0], ["Rb", "1b", 0.5, 0.5, 0.2992], ["Na", "2c", 0.5, 0, 0.662], ["Se", "1a", 0, 0, 0.4461], ["S", "1b", 0.5, 0.5, 0.8608]], "relaxed_in": "r²SCAN+rVV10", "starting_structure": "a calculated one from the Open Quantum Materials Database"}, "ground_state": {"method": "r²SCAN+rVV10", "program": "dft", "energy_above_hull_meV_per_atom": 4, "magnetic_order": "none"}, "notes_on_the_results": {"notes": ["Every transition is moved up by 0.44 eV, which makes the least direct gap 3.23 eV, as in HSE06. The band gap in HSE06 is 3.17 eV, and without phonons nothing is absorbed between the two.", "The transition across r²SCAN+rVV10's least direct gap, at Γ, is allowed: its Kane energy 2|p|²/m is 3.99 eV, as a mean over polarisations (6.0 across c and 0.00 along c). That is summed over the 2 transitions within about 0.03 eV of the lowest.", "Some polarisation reaches 1 per μm at 3.24 eV, and at 3.45 eV all of them do, a spread of 0.21 eV. By axis, it is first reached at 3.24 eV across c and 3.45 eV along c.", "Up to 10 eV, the mean ε₂, smoothed by 0.1 eV, has peaks of 6.5 at 5.5 eV and 5.8 at 6.6 eV.", "Sunlight (AM1.5G) offers 1.1 mA/cm² above the band gap of 3.17 eV, of which a film 500 nm thick on a mirror, with no reflection at its front, absorbs 0.9 by direct transitions. With only the radiative loss of a perfect absorber with that gap, a film's efficiency would be 2.4%.", "Spin–orbit coupling, which is left out, narrows the band gap by 0.10 eV, and may move the onsets by as much."]}, "run_times": {"this_property": ["HSE06 single point with band energies (6 atoms, 75 k-points, bands at 3 k-points): 12 s on 16 vCPUs (AMD EPYC).", "r²SCAN+rVV10 single point with independent-particle optics (6 atoms, 100 k-points, 50-point k-mesh for the optics, 61 bands, k·p interpolation between the k-points): 27 s on 4 vCPUs (AMD EPYC).", "r²SCAN+rVV10 single point with independent-particle optics (6 atoms, 100 k-points, 1 k-point for the optics, 14 empty bands): 11 s on 4 vCPUs (AMD EPYC).", "Together these used 5.7 vCPU-minutes."]}}